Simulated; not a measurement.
{"formula": "KLiSrCl4", "space_group": "P2_1/m", "property": "Bader charges", "method": {"name": "r²SCAN+rVV10, with Bader's analysis of the density", "program": "our DFT code", "known_error": "In our tests on over 100 crystals, our DFT code's and VASP's mean charges of an element differed by 0.01 e in the median, and by about 0.3 e at most, in perchlorates, where our DFT code's match a calculation with all the electrons."}, "notes": ["A Bader charge is not an oxidation state: in a salt it's usually smaller, and in an alloy it also counts how the atoms share the space.", "Our own script averages the atoms' charges, and gives any maximum of the density on a bond between two like atoms of a non-metal or metalloid to those atoms.", "The remaining notes are on the crystal's structure and ground state.", "The gap of a halide in r²SCAN+rVV10 is typically 25 to 35% too narrow, by our tests."], "values": {"mean_charges_e": {"K": 0.87, "Li": 0.89, "Sr": 1.63, "Cl": -0.85}, "mean_basin_volumes_Å3": {"K": 21.8, "Li": 3.3, "Sr": 18.7, "Cl": 34.5}}, "structure": {"cell": {"a": 6.746, "b": 6.72, "c": 8.462, "beta": 108.54}, "sites": [["K", "2e", 0.2402, 0.25, 0.4373], ["Li", "2e", 0.7271, 0.25, 0.8051], ["Sr", "2e", 0.2717, 0.25, 0.9436], ["Cl", "2e", 0.9277, 0.25, 0.6353], ["Cl", "2e", 0.9291, 0.25, 0.0819], ["Cl", "4f", 0.5087, 0.4959, 0.2309]], "relaxed_in": "r²SCAN+rVV10", "starting_structure": "a calculated one from the Alexandria database"}, "ground_state": {"method": "r²SCAN+rVV10", "program": "our DFT code", "energy_above_hull_meV_per_atom": 46, "magnetic_order": "none"}, "run_times": {"this_property": ["Our DFT code, r²SCAN+rVV10 single point with Bader charges (14 atoms, 120 k-points): 18 s on 16 vCPUs (Intel Xeon)."]}}